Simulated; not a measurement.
{"formula": "Ba3Ag2Au", "space_group": "Cmmm", "property": "electric field gradients and quadrupole couplings", "method": {"name": "r²SCAN", "program": "dft", "known_error": "In our tests on 74 crystals, 83 quadrupole couplings of various elements lay typically 10% from the measured ones, and within 25% four times in five, though small ones can be far off."}, "notes": ["Spin–orbit coupling is left out, which can move the gradients at and beside Au. In our tests it moved some heavy elements' by next to nothing, and Bi's in Bi₂Se₃ by over half."], "caution": "Some of these results are doubtful; see the notes after them.", "values": {"sites": null}, "structure": {"cell": {"a": 5.709, "b": 17.189, "c": 8.11}, "sites": [["Ba", "4k", 0, 0, 0.2535], ["Ba", "8n", 0, 0.3308, 0.2581], ["Ag", "2b", 0.5, 0, 0], ["Ag", "2c", 0.5, 0, 0.5], ["Ag", "4i", 0, 0.1672, 0], ["Au", "4j", 0, 0.1626, 0.5]], "relaxed_in": "r²SCAN", "starting_structure": "a calculated one from the Alexandria database"}, "ground_state": {"method": "r²SCAN", "program": "dft", "energy_above_hull_meV_per_atom": 35, "magnetic_order": "none"}, "notes_on_the_results": {"notes": ["The gradients are for atoms at rest. Vzz is the tensor's principal value of largest size, in 10²¹ V/m², and η its asymmetry. C_Q is the size of eQVzz/h, for ¹⁹⁷Au, which has spin 3/2 and Q = +547 mb (Stone, IAEA, INDC(NDS)-0833, 2021). A site's number counts its element's sites in the structure's order. None is given as a value, since a gradient at Au didn't settle.", "The gradient at Au didn't settle, since its Vzz of about +0.58 changes by 0.18 on a coarser mesh of k-points.", "Vzz at other sites: Ba1 −0.94, Ba2 +0.51, Ag1 +1.60, Ag2 +0.67, Ag3 −0.53. Vzz at Ba2 is unsure, since it changes much with the k-points.", "At another element's site that isn't called unsure, a coarser mesh of k-points may change the gradient by up to a quarter, or by 0.04 × 10²¹ V/m² where it is small."]}, "run_times": {"this_property": ["r²SCAN single point with electric field gradients, 2 runs (12 atoms, 800 eV cutoff): 19 s (216 k-points) and 2.0 min (480 k-points) on 16 vCPUs."]}}